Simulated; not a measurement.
{"formula": "Pd5Au2In", "space_group": "I4/mmm", "property": "phonon-limited electrical resistivity", "method": {"name": "Harmonic phonons and their coupling to the electrons by linear response in r²SCAN, without spin–orbit coupling, and then the Boltzmann equation, whose result our own script scales to the converged plasma energy", "program": "dft", "known_error": "In our tests it gave 0.35 to 1.6 times the measured resistivities of 37 compounds, and typically 0.85 times."}, "notes": ["The mesh of phonons stands for a supercell 12 Å wide. The electrons' smearing of 0.4 eV, with which the phonons were calculated, can hide a weak charge-density wave. For the sums over the Fermi surface, the phonons and their coupling were interpolated onto a much denser mesh.", "The resistivity that is given without an axis is the inverse of the conductivity's mean over directions, the mean free path is a mean too, and the plasma energy a root mean square.", "Spin–orbit coupling is left out, which may matter with Au.", "In our tests on 20 superconductors, λ in r²SCAN was typically 1.5 times the value inferred from experiment."], "caution": "Some of these results are doubtful; see the notes after them.", "values": {"resistivity_300K_microohm_cm": 8.3, "resistivity_by_axis_300K_microohm_cm": {"a": 7.2, "c": 12}, "resistivity_rise_300K_percent_per_K": 0.35, "resistivity_77K_microohm_cm": 1.6, "resistivity_of_8nm_wire_along_best_of_three_axes_300K_microohm_cm": 31, "current_weighted_mean_free_path_300K_nm": 27, "drude_lifetime_300K_fs": 32, "electronic_thermal_conductivity_by_wiedemann_franz_300K_W_per_m_K": 88, "plasma_energy_eV": 4.3, "plasma_energy_by_axis_eV": {"a": 4.6, "c": 3.6}, "root_mean_square_fermi_speed_1e6_m_per_s": 0.51, "states_of_both_spins_at_fermi_level_per_eV_per_atom": 0.43, "electron_phonon_coupling_lambda": 0.16, "transport_electron_phonon_coupling": 0.14, "phonon_energy_below_which_half_of_the_transport_coupling_lies_meV": 12, "phonon_energy_below_which_half_of_the_resistivity_at_77K_lies_meV": 11}, "structure": {"cell": {"a": 4.023, "c": 15.865}, "sites": [["Pd", "2a", 0, 0, 0], ["Pd", "8g", 0, 0.5, 0.123], ["Au", "4e", 0, 0, 0.2502], ["In", "2b", 0, 0, 0.5]], "relaxed_in": "r²SCAN", "starting_structure": "a calculated one from the Alexandria database"}, "ground_state": {"method": "r²SCAN", "program": "dft", "energy_above_hull_meV_per_atom": 2, "magnetic_order": "none"}, "notes_on_the_results": {"notes": ["The density of states is averaged over much less than 0.1 eV, and a mean over that range differs from it.", "In μΩ cm, the resistivity is 1207 times the transport coupling, λ_tr, over the square of the plasma energy in eV, times 0.98 for how fully 300 K excites the phonons, and times 0.94 for the rest: the current favours the states that scatter least, and the bands change within kT of the Fermi level. The rise with temperature and the value at 77 K are by Ziman's formula, which at 77 K lay 10 to 80% above the full Boltzmann equation in our tests.", "The wire is a square one along a, the best of three directions at right angles, whose walls scatter every electron diffusely. Wires in other directions may differ: in our two tests on cubic metals, they gave up to 7% more in NiAl, and about twice as much in ReO₃.", "The mean free path isn't scaled to the converged plasma energy, and its convergence with the mesh for the Fermi surface wasn't checked. With an eighth of the points on the mesh for the Fermi surface, the resistivity comes out 1% lower, and the wire's differs by 1%. The full mesh's density of states is within 3% of the converged one. The phonons' own mesh wasn't refined. The phonons were calculated directly at none of the wavevectors that would double the primitive cell, so an instability there could be missed."]}, "run_times": {"this_property": ["r²SCAN single point, 2 runs (8 atoms): 7 s (64 k-points) and 21 s (800 k-points) on 4 vCPUs (Intel Xeon).", "r²SCAN relaxation (8 atoms, 400 k-points, 3 steps): 30 s on 4 vCPUs (AMD EPYC).", "r²SCAN DFPT electron–phonon coupling with its ground state, Boltzmann resistivity and Eliashberg equations (8 atoms, 243 k-points, 9-point q-mesh, 4,608-point fine k- and q-mesh): 21 min on 60 vCPUs (Intel Xeon).", "Together these used 21 vCPU-hours."]}}